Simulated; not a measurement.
{"formula": "NiRh5Al6", "space_group": "Immm", "property": "magnetic ground state among collinear orders", "method": {"name": "r²SCAN", "program": "dft", "known_error": "On metals of V to Ni other than oxides and halides in our tests, it told rightly whether a magnet has a net moment or is an antiferromagnet in 82 of 96, made strong magnets' net moments 14% too large on average, and gave moments to 13 of 22 that have no magnetic order. Its competing phases and elements may have used any of our builds. Put on one zero, their energies agreed within 0.13 meV per atom in nine of ten, but about one magnetic run in fifty ended in another state."}, "notes": ["The moments are spins alone, and a site's is that within a sphere whose radius is about 0.4 of its atom's shortest bond.", "A label such as Rh1 counts that element's sites, in the structure's order.", "The polarisation is averaged over about 0.1 eV.", "Moments that are too large can reverse the polarisation's sign, as they do in iron.", "In our tests r²SCAN made most magnetic metals' net moments too large, a few by over half. A weak moment can be several times too large, and even a large one may not be real."], "caution": "Some of these results are doubtful; see the notes after them.", "structure": {"cell": {"a": 4.206, "b": 5.885, "c": 12.629}, "sites": [["Ni", "2a", 0, 0, 0], ["Rh", "2d", 0.5, 0, 0.5], ["Rh", "4i", 0, 0, 0.3351], ["Rh", "4j", 0.5, 0, 0.1675], ["Al", "4h", 0, 0.2562, 0.5], ["Al", "8l", 0, 0.2469, 0.1649]], "relaxed_in": "r²SCAN", "starting_structure": "a calculated one from the Alexandria database"}, "values": {"magnetic_order": "ferromagnetic", "kind_of_order_is_decided_in_this_method": false, "net_moment_μB_per_formula_unit": 0.48, "magnetisation_T": 0.036, "site_moments_μB": {"Ni": 0.21, "Rh1": 0.05, "Rh2": 0.04, "Rh3": 0.07}, "spin_polarisation_at_fermi_level_percent": 1, "list_of_orders": [{"order": "spins opposed in all of the Ni–Ni pairs at 5.88 Å", "energy_meV_per_magnetic_atom": -34}, {"order": "parallel spins", "energy_meV_per_magnetic_atom": 0}, {"order": "no moments", "energy_meV_per_magnetic_atom": 4.7}]}, "ground_state": {"method": "r²SCAN", "program": "dft", "energy_above_hull_meV_per_atom": 27}, "notes_on_the_results": {"notes": ["By their coarse meshes of k-points, the list's energies can be several meV off.", "The magnetic order is undecided, since the states that were compared may fill their orbitals differently. The values are for the one that ends lowest.", "This is the lowest state found from six collinear starts. The list's distances and energies, per Ni, are from rougher runs with fewer k-points, on the structure relaxed from parallel spins. With the full k-points, and relaxed only where that promised a gain, the best other state lies 4.6 meV per Ni higher.", "The rougher runs and the final ones disagree by far more than their k-points explain, so they probably reached different fillings of the orbitals. So the differences from parallel spins in the list aren't couplings of the spins, and the order is in doubt."]}}